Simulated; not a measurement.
{"film": "amorphous In–Ga–Zn oxide (In:Ga:Zn = 2:1:3)", "defect": "an oxygen vacancy", "series": "Oxygen vacancies in amorphous In–Ga–Zn oxide (In:Ga:Zn = 2:1:3), from site to site", "method": "Plane-wave PAW DFT in our DFT code, at the one k-point (¼, ¼, ¼) and at the film's own fixed lattice. r²SCAN found the structures, with the middle of a smooth cutoff at 330 eV in the searches and then at 540 eV. HSE06, DD-PBE0 and HISS are single points at those structures, at 510 eV. DD-PBE0 has 1/ε∞ = 0.26 of exact exchange, by the film's calculated ε∞, and HISS is a double range-separated hybrid. An even number of electrons was relaxed without spin, and then tested for a lower magnetic state in r²SCAN, but in the hybrids only at saddles with a narrow gap. \"HSE06, relaxed\" is no single point, but has each structure converged again in HSE06. At each charge DFT relaxed starting structures about the site, and for a full shell that stayed there a learned potential proposed more. The lowest form at the site was taken, which needn't be the lowest in the cell. Where hops were searched, it then settled, step by step, into any lower minimum that it reaches with its electrons kept, either over less than 0.2 eV or, if that minimum is no hop away, by a way no higher than its lowest hop. Values are for the settled form unless they say otherwise. A vacancy lies at that O site of the perfect film which is left over when all O are matched to those by the least movement, so it can move while trapped electrons stay on some of the same metals. An ionised one often settles at another site, and its main level then includes that move. Annealing, which wasn't done, would let an ionised one find lower sites and the glass close up further about it, and so raise its levels. A formation energy has the Fermi level at the conduction edge, counts O from ½O₂ and H from ½H₂ at rest, and has Kumagai and Oba's correction for a charge's images. A level (q/q′) is the Fermi level at which those charges tie. Levels are counted from the same method's conduction edge in the perfect cell, with its atoms at rest, so a negative one is in the gap and a positive one in the band. That edge is at Γ, from a 2×2×2 mesh. Electrons that spread over more than a quarter of the atoms are the band's, and give no value. Atoms' shares and charges, lengths and harmonic wavenumbers are r²SCAN's. A free energy adds the ideal gas and three modes for each atom that comes or goes, and no other change in the film's vibrations or edges. To see whether the glass itself had relaxed, each full shell's form was undone, with any missing O put back in the best of up to 25 holes. A form one hop away wasn't, and may include such a gain. It's the end of one of the lowest few hops, and others may end lower. In, Ga and Zn count as bonded to O within 2.65, 2.35 and 2.5 Å, and to H within 2.45, 2.2 and 2.25. A bond to O is broken or made if it passes that by 0.15 Å on both sides. Coordinates are in Å from the O, the vacant site, the H or the middle of two H.", "film's_making": "The film is modelled by 7 cubic, periodic and stoichiometric cells of 162 atoms, with no surface and no hydrogen of their own. A learned potential cooled each from a melt, at 10 K/ps from 1,900 to 700 K, at no pressure. 3 more of this film's cells were dropped for beginning to crystallise. r²SCAN relaxed the cells to zero pressure, though a cube keeps a shear stress of about 1 GPa, and aged them: it put a vacancy (neutral, and +2) or a proton at each O, or a hydride beside each metal atom, relaxed, undid that and relaxed again, and kept any form that was over 0.04 eV lower with no O–O or metal–metal bond. A wider search can still find lower ones. A sputtered or ALD film isn't made so, and its structure may differ.", "known_errors": "At 34 sites r²SCAN's search was repeated with twice the effort and another seed. Of their 60 forms, 49 kept their energy within 0.05 eV. Seven came out lower, by up to 0.4 eV (about 30% of r²SCAN's gap), and four higher, by up to 0.75. Forms in five compositions were relaxed again in cells eight times as large, in r²SCAN at the lower cutoff and with no new search. Some bare vacancies then gave their electrons to the band, and fell by 0.4 to 1.5 eV (30% of r²SCAN's gap or more), so the small cell can hold forms that a film wouldn't. They were all three neutral ones whose filled level lay within 0.3 eV of the conduction edge, three of 13 from there to 0.7, and seven of nine at +1 within 0.6, but none of 13 deeper forms. With electrons kept at the defect, 39 levels moved by 0.05 eV (root mean square; 4% of that gap), and 81 formation energies by 0.06, but 20 others, in which more than five atoms move over 0.5 Å, by 0.18 (15%). At the same structures, 16 r²SCAN levels differed in VASP by 0.04 eV, and 40 formation energies by 0.07 (root mean squares; 3 and 5% of the gap). From each method's conduction edge, 29 levels lay on average 0.57 eV higher in r²SCAN than in the RPA with G₀W₀'s edge, and 0.40 higher in HSE06 (19 and 14% of G₀W₀'s gap). DD-PBE0's and HISS's differed from the RPA's by 2 and 5% of it (root mean squares), though their gaps are 17% wider. Where the ionised vacancy barely stays at its site, how far it settles depends on the search. ", "lab_check": "We found no measured thermodynamic level or formation energy of this defect in an amorphous film, so those and their trends with composition are unchecked. In crystalline ZnO, each method makes the vacancy deep, with no stable +1 charge, as is observed. Its filled level's depth there was 32% (1.0 eV) less than its absorption peak's energy in HSE06, which misses our bar of 0.8 eV, and 9 to 11% less in DD-PBE0 and HISS. With no bar set, 53 neutral vacancies' filled levels in amorphous InGaZnO₄ were compared with the mean optical depths of states in two sorts of transistor, which were put down to vacancies only by comparison with DFT. On average HSE06's were 17 and 31% too shallow, DD-PBE0's 36 and 13% too deep, and HISS's within 15%. HSE06's gap of amorphous InGaZnO₄ is 21% under measured ones, and DD-PBE0's and HISS's are 8 to 9% over.", "cell": {"atoms": "In24 Ga12 Zn36 O90", "side_Å": 12.63, "film's_density_g/cm³": 6.06}, "site": "cell 2, site 161 (InGa2Zn), an O that was chosen at random, apart from its cell's others", "that_O_in_the_perfect_film": {"its_metals_(and_how_many_O_each_has)": "Ga at 1.84 Å (4 O), Zn at 2.00 Å (5 O), Ga at 2.15 Å (5 O), In at 2.18 Å (5 O)", "Bader_charge_e": -1.32, "electron's_potential_energy_over_the_mean_at_O_eV": -0.37, "atoms_within_3.5_Å_xyz": "O 0.00 0.00 0.00; Ga -0.56 -1.66 -0.57; Zn -1.56 1.25 0.04; Ga 1.99 0.09 -0.80; In 0.70 -0.04 2.07; O 2.47 -0.40 0.88; O 1.19 -0.22 -2.45; O -1.19 1.02 2.25; O -1.65 -1.26 -2.04; O -1.04 2.18 -1.82; O 2.15 1.99 -0.76; O -1.75 -2.43 0.65; O 0.77 -2.76 -1.16; In -0.85 0.48 -3.01; O 0.69 -2.09 2.42; O -3.32 0.11 -0.05"}, "cell's_gap_eV": {"r²SCAN": 1.14, "HSE06": 2.24, "DD-PBE0": 3.03, "HISS": 3.15, "HSE06, relaxed": 2.3}, "calculated_static_permittivity_in_the_correction": 14.4, "charges": [{"charge": "+2", "starting_structures": "28, of which 22 went to another place or bonding", "has_settled_at_another_O_site": {"its_metals_(and_how_many_O_each_has)": "In at 2.13 Å (5 O), Zn at 2.16 Å (6 O), In at 2.18 Å (5 O), Zn at 2.25 Å (5 O)", "Bader_charge_e": -1.29, "electron's_potential_energy_over_the_mean_at_O_eV": 0.45}, "from_the_chosen_site_Å": 2.74, "film's_change": {"furthest_move": "O by 2.51 Å", "move_over_0.5_Å": "2 O, 1 In and 1 Zn", "bonds_broken": "2 In–O, 1 Ga–O and 1 Zn–O", "bonds_made": "3 In–O and 2 Ga–O"}, "atoms_within_3.5_Å_xyz": "Zn -0.40 0.24 -2.43; O 1.06 -1.00 -2.02; Zn -0.40 2.47 -0.08; In -1.04 -0.95 2.09; O 1.16 -0.94 2.20; O -1.40 1.68 -1.64; O -2.73 -0.55 0.53; In 2.50 -1.57 0.49; O 1.02 2.56 1.35; O -0.94 -2.73 1.08; Zn 2.04 0.96 2.14; In -2.10 -2.25 -0.64; O 3.09 0.46 0.55; O -2.13 -0.90 -2.26; O 1.45 2.63 -1.44; O -1.25 0.79 3.15", "formation_energy_eV": {"r²SCAN": 2.23, "HSE06": 2.47, "DD-PBE0": 3.18, "HISS": 3.52, "HSE06, relaxed": 2.53}, "of_which_the_images'_correction_in_r²SCAN_eV": 0.41, "formation_energy_at_the_chosen_site,_before_it_settles_eV": {"r²SCAN": 3.28, "HSE06": 3.5, "DD-PBE0": 4.21, "HISS": 4.51}}, {"charge": "+1", "starting_structures": "5, of which 5 gave electrons to the conduction band", "no_form": "r²SCAN found none here, and the hybrids weren't tried."}, {"charge": "0", "starting_structures": "39, of which 5 gave electrons to the conduction band", "trapped_electrons": {"of_the_highest_filled_level": "Ga with 3 O has 20% (and gains 0.76 e), In with 4 O has 9% (and gains 0.30 e), Zn with 4 O has 6% (and gains 0.13 e)", "closest_of_those_metals": "Ga–In at 2.83 Å, against 3.34 in the perfect film"}, "film's_change": {"furthest_move": "In by 0.60 Å", "move_over_0.5_Å": "1 In", "bonds_broken": "1 In–O", "bonds_made": "1 In–O and 1 Ga–O"}, "atoms_within_3.5_Å_xyz": "Ga -0.49 -1.40 -0.44; In 0.66 -0.14 1.82; Zn -1.62 1.20 0.09; Ga 2.26 0.05 -0.90; O 1.10 -0.28 -2.28; O -1.21 0.99 2.14; O 2.51 -0.56 0.77; O -0.99 2.03 -1.65; O -1.66 -1.20 -1.96; O 2.19 1.94 -0.74; O -1.76 -2.39 0.68; O 0.62 -2.77 -1.11; In -0.91 0.51 -3.05; O -3.38 0.13 -0.01; O 0.73 -2.13 2.54", "trapped_electrons'_Kohn–Sham_level_eV": {"r²SCAN": -0.47, "HSE06": -1.08, "DD-PBE0": -1.81, "HISS": -1.62, "HSE06, relaxed": -1.16}, "formation_energy_eV": {"r²SCAN": 3.93, "HSE06": 3.71, "DD-PBE0": 3.75, "HISS": 4.18, "HSE06, relaxed": 3.71}}], "level_(+2/0)_from_the_conduction_edge_eV": {"r²SCAN": 0.85, "HSE06": 0.62, "DD-PBE0": 0.28, "HISS": 0.33, "HSE06, relaxed": 0.59}, "stable_charge_at_the_conduction_edge,_before_any_hop": {"r²SCAN": "+2", "HSE06": "+2", "DD-PBE0": "+2", "HISS": "+2", "HSE06, relaxed": "+2"}, "those_methods_agree_on_it": true, "levels_with_every_charge_at_the_chosen_site_eV": {"(+2/0)": {"r²SCAN": 0.33, "HSE06": 0.11, "DD-PBE0": -0.23, "HISS": -0.17}}, "note_on_the_runs": "A run of rough relaxations has up to four, with the time of all and the steps of the longest.", "run_times": ["rough r²SCAN relaxations of a search, in our DFT code, 26 runs (161 to 162 atoms): 32 to 474 s each on 8 vCPUs (AMD EPYC).", "relaxations with a learned potential, and not DFT, 2 runs (161 atoms): 6 to 9 s each on one shared H100.", "rough r²SCAN relaxations of a search, in our DFT code, 13 runs (161 to 162 atoms): 130 to 1,379 s each on 4 vCPUs (AMD EPYC, Intel Xeon).", "r²SCAN relaxation and single point, in our DFT code, 4 runs (161 to 162 atoms): 144 to 493 s each on 8 vCPUs (AMD EPYC, Intel Xeon).", "single points in HSE06, DD-PBE0, HISS, with the search for lower states, in our DFT code, 3 runs (161 atoms): 41 to 48 s each on one H100.", "HSE06 relaxation and single point, in our DFT code, 3 runs (161 atoms): 23 to 38 s each on one H100.", "the molecule O₂ in each method, in our DFT code (2 atoms): 46 s on one H200.", "r²SCAN force constants by finite differences, in our DFT code (162 atoms): 187 s on 8 vCPUs (AMD EPYC).", "single points in HSE06, DD-PBE0, HISS, with the search for lower states, in our DFT code (162 atoms): 574 s on 16 vCPUs (AMD EPYC).", "HSE06 relaxation and single point, in our DFT code (162 atoms): 355 s on 16 vCPUs (AMD EPYC).", "single points in r²SCAN, HSE06, DD-PBE0, HISS, with the search for lower states, in our DFT code (162 atoms): 3,157 s on 32 vCPUs (Intel Xeon).", "single points in HSE06, with the search for lower states, in our DFT code (162 atoms): 38 s on one H100."]}